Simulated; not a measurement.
{"formula": "Sc3MgCu2", "space_group": "P4/mmm", "property": "electron–phonon coupling and superconductivity", "method": {"name": "Harmonic phonons and their coupling to the electrons by linear response in r²SCAN, without spin–orbit coupling, and then the isotropic Eliashberg equations, with an assumed μ* of 0.13, the conventional value (arXiv:cond-mat/9604124), which we take at the phonons' root mean square energy", "program": "dft", "known_error": "In our tests on 39 superconductors it gave 0.3 to 5.5 times the measured transition temperature, and typically 1.3 times, on 20 its λ was typically 1.5 times the value inferred from experiment, and a few metals that hardly superconduct, or don't, got transitions of up to 12 K."}, "notes": ["The mesh of phonons stands for a supercell 13 Å wide. The electrons' smearing of 0.4 eV, with which the phonons were calculated, can hide a weak charge-density wave. For the sums over the Fermi surface, the phonons and their coupling were interpolated onto a much denser mesh.", "Spin fluctuations are left out, and if they are strong here they would lower the transition, or remove it.", "Our own script gets the gap at 0 K, which is Δ and not 2Δ, from the isotropic transition by Mitrović's fit, the coherence length from that gap, and the penetration depth from λ and the plasma energy, as means over directions for a crystal without defects."], "structure": {"cell": {"a": 3.247, "c": 10.912}, "sites": [["Sc", "1a", 0, 0, 0], ["Sc", "2g", 0, 0, 0.2916], ["Mg", "1d", 0.5, 0.5, 0.5], ["Cu", "2h", 0.5, 0.5, 0.1513]], "relaxed_in": "r²SCAN", "starting_structure": "a calculated one from the Alexandria database"}, "values": {"electron_phonon_coupling_lambda": 0.53, "lambda_by_the_element_that_moves": {"Sc": 0.15, "Mg": 0.03, "Cu": 0.35}, "three_lowest_branches_share_of_lambda_percent": 62, "most_strongly_coupled_share_of_the_zone_that_gives_half_of_lambda_percent": 26, "superconducting_temperature_K": 0.79, "superconducting_temperature_at_other_mu_star_K": {"0.10": 1.3, "0.16": 0.44}, "superconducting_temperature_anisotropic_K": 1.1, "superconducting_temperature_by_mcmillans_formula_K": 0.97, "superconducting_temperature_by_allen_and_dynes_formula_K": 1.0, "superconducting_gap_meV": 0.12, "gap_spread_percent": 100, "london_penetration_depth_nm": 58, "coherence_length_nm": 530, "sommerfeld_coefficient_with_phonon_enhancement_mJ_per_K2_per_mol_of_formula_units": 13, "states_of_both_spins_at_fermi_level_per_eV_per_atom": 0.6, "plasma_energy_eV": 4.2, "root_mean_square_fermi_speed_1e6_m_per_s": 0.46, "coupling_weighted_logarithmic_mean_phonon_energy_meV": 8.9, "coupling_weighted_root_mean_square_phonon_energy_meV": 14, "lambda_times_mean_square_phonon_energy_meV2": 110, "phonon_energy_below_which_half_of_lambda_lies_meV": 7.4, "highest_phonon_energy_meV": 32}, "ground_state": {"method": "r²SCAN", "program": "dft", "energy_above_hull_meV_per_atom": 3, "magnetic_order": "none"}, "notes_on_the_results": {"notes": ["The anisotropic transition temperature is from equations that let the gap vary over the Fermi surface, and follow the density of states away from the Fermi level. At a quarter of that temperature, the middle 90% of the states at the Fermi level have gaps of 0.07 to 0.22 meV, a spread of 105% of their mean.", "With an eighth of the points on the mesh for the Fermi surface, λ comes out within 1%, and the transition within 0.1 K. The full mesh's density of states is within 3% of the converged one. The phonons' own mesh wasn't refined. At q = (0, 0, 0.5), q = (0.5, 0, 0.5) and q = (0.5, 0.5, 0.5) in the reciprocal axes of the cell that is given, where a distortion would double the primitive cell, the phonons are merely interpolated, so an instability there could be missed."]}, "run_times": {"this_property": ["r²SCAN single point, 2 runs (6 atoms): 12 s (100 k-points) and 13 s (726 k-points) on 4 vCPUs (Intel Xeon).", "r²SCAN relaxation (6 atoms, 324 k-points, 2 steps): 22 s on 4 vCPUs (Intel Xeon).", "r²SCAN DFPT electron–phonon coupling with its ground state, Boltzmann resistivity and Eliashberg equations (6 atoms, 432 k-points, 16-point q-mesh, 8,192-point fine k- and q-mesh): 19 min on 60 vCPUs (Intel Xeon).", "Together these used 19 vCPU-hours."]}}